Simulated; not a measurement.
{"formula": "Sc4Sb3", "space_group": "I-43d", "property": "magnetic ground state among collinear orders", "method": {"name": "r²SCAN", "program": "dft", "known_error": "On metals with no moment on V to Ni or in an f shell in our tests, it told rightly whether a magnet has a net moment or is an antiferromagnet in 4 of 7, gave moments to 7 of 18 that have no magnetic order, and made weak magnets' moments several times too large. Its competing phases and elements may have used any of our builds. Put on one zero, their energies agreed within 0.13 meV per atom in nine of ten, but about one magnetic run in fifty ended in another state."}, "notes": ["The moments are spins alone, and a site's is that within a sphere whose radius is about 0.4 of its atom's shortest bond.", "The values with spin–orbit coupling rest on a further run, with no atom moved and the spins started along c. All the others leave it out.", "The polarisation is averaged over about 0.1 eV.", "r²SCAN can give a metal moments that are too large, or that the real one lacks, and can choose the wrong order."], "caution": "Some of these results are doubtful; see the notes after them.", "structure": {"cell": {"a": 8.716}, "sites": [["Sc", "16c", 0.0773, 0.0773, 0.0773], ["Sb", "12a", 0.375, 0, 0.25]], "relaxed_in": "r²SCAN", "starting_structure": "a calculated one, made by putting other elements into a structure from the Materials Project or the Crystallography Open Database and relaxing it with the learned potential PET-OMat"}, "values": {"magnetic_order": "ferromagnetic", "kind_of_order_is_decided_in_this_method": true, "net_moment_μB_per_formula_unit": 2.93, "magnetisation_T": 0.21, "site_moments_μB": {"Sc": 0.48, "Sb": -0.05}, "spin_polarisation_at_fermi_level_percent": 32, "with_spin_orbit": {"sizes_of_spin_moments_μB": {"Sc": 0.48}, "net_spin_moment_μB_per_formula_unit": 2.95}, "without_it_on_the_same_k_points": {"sizes_of_spin_moments_μB": {"Sc": 0.48}, "net_spin_moment_μB_per_formula_unit": 2.94}, "list_of_orders": [{"order": "parallel spins", "energy_meV_per_magnetic_atom": 0}, {"order": "spins opposed in 1/7 of the Sc–Sc pairs at 3.30 Å (0.3 μB on only 3/4 of the Sc)", "energy_meV_per_magnetic_atom": 26}, {"order": "spins opposed in 1/3 of the Sc–Sc pairs at 3.30 Å (0.2 μB on only half of the Sc)", "energy_meV_per_magnetic_atom": 31}, {"order": "no moments", "energy_meV_per_magnetic_atom": 32}]}, "ground_state": {"method": "r²SCAN", "program": "dft", "energy_above_hull_meV_per_atom": 16}, "notes_on_the_results": {"notes": ["By their coarse meshes of k-points, the list's energies can be several meV off.", "This is the lowest state found from eight collinear starts. The list's distances and energies, per Sc, are from rougher runs with fewer k-points, on the structure relaxed from parallel spins. With the two compared states relaxed and with the full k-points, the best other state lies 23 meV per Sc higher.", "The minority spin has a gap of 0.53 eV, with the Fermi level within 0.05 eV of its upper edge."]}}